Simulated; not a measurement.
{"formula": "Mg(H2SO4)2(HSO4)2", "space_group": "P2_1/c", "property": "band gap", "method": {"name": "HSE06, without phonons or spin–orbit coupling, but for the values that name the coupling", "program": "dft"}, "structure": {"cell": {"a": 5.054, "b": 15.199, "c": 7.693, "beta": 104.6}, "sites": [["Mg", "2a", 0, 0, 0], ["H", "4e", 0.1727, 0.2316, 0.7982], ["H", "4e", 0.2797, 0.5246, 0.09], ["H", "4e", 0.4403, 0.7385, 0.8597], ["S", "4e", 0.1344, 0.6664, 0.2485], ["S", "4e", 0.4195, 0.085, 0.7593], ["O", "4e", 0.0219, 0.1075, 0.1697], ["O", "4e", 0.0531, 0.2354, 0.3649], ["O", "4e", 0.2891, 0.6286, 0.1337], ["O", "4e", 0.2881, 0.0578, 0.8976], ["O", "4e", 0.2742, 0.0412, 0.5786], ["O", "4e", 0.2922, 0.5623, 0.6989], ["O", "4e", 0.3228, 0.7167, 0.4044], ["O", "4e", 0.3745, 0.1794, 0.7185]], "relaxed_in": "r²SCAN+rVV10", "starting_structure": "a measured one from the Crystallography Open Database"}, "values": {"band_gap_eV": 8.3, "gap_type": "direct", "valence_top_at": "Γ", "conduction_bottom_at": "Γ", "least_direct_gap_eV": 8.3, "band_gap_with_spin_orbit_eV": 8.3}, "ground_state": {"method": "r²SCAN+rVV10", "program": "dft", "energy_above_hull_meV_per_atom": 0, "band_gap_eV": 6.96, "magnetic_order": "none"}, "notes_on_the_results": {"notes": ["Spin–orbit coupling doesn't change the gap in r²SCAN on this structure, and so is taken not to change HSE06's."], "on_the_method": {"known_error": "In our tests on 19 crystals other than halides to which it gave over 6 eV, HSE06 missed the measured gap, mostly an edge of absorption, by 0.65 eV on average, and was usually too narrow."}}, "run_times": {"this_property": ["HSE06 single point with band energies (54 atoms, 10 k-points, bands at 7 k-points): 32 s on 16 vCPUs (AMD EPYC).", "r²SCAN single point, 2 runs (54 atoms): 12 s (20 k-points) and 18 s (72 k-points) on 16 vCPUs (AMD EPYC).", "r²SCAN single point with band energies, 2 runs (54 atoms, 20 k-points): 8 s (bands at 15 k-points) and 23 s (bands at 55 k-points) on 16 vCPUs (AMD EPYC).", "r²SCAN+SOC single point with band energies (54 atoms, 20 k-points, with a search for the band edges over many further k-points): 40 s on 16 vCPUs (AMD EPYC).", "Together these used 35 vCPU-minutes.", "Of these, the runs added for a study of the band edges with spin–orbit coupling (methods run: r²SCAN, r²SCAN+SOC) used 27 vCPU-minutes.", "A calculation may also rest on runs that weren't added for it."]}}